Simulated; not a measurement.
{"formula": "YGaTe3", "space_group": "Ama2", "property": "electric field gradients and quadrupole couplings", "method": {"name": "r²SCAN+rVV10", "program": "dft", "known_error": "In our tests on 74 crystals, 83 quadrupole couplings of various elements lay typically 10% from the measured ones, and within 25% four times in five, though small ones can be far off."}, "notes": ["The gradients are for atoms at rest. Vzz is the tensor's principal value of largest size. A coupling is the size of eQVzz/h, for the isotope's tabulated quadrupole moment Q (Stone, IAEA, INDC(NDS)-0833, 2021). A site's number counts its element's sites in the structure's order.", "Spin–orbit coupling is left out, which can move the gradients at and beside Te. In our tests it moved some heavy elements' by next to nothing, and Bi's in Bi₂Se₃ by over half.", "The remaining notes are on the crystal's structure and ground state.", "Without spin–orbit coupling, a narrow gap in r²SCAN+rVV10 of a compound of Sb, Te, Hg or Tl can be too wide as well as too narrow.", "With spin–orbit coupling a gap in r²SCAN+rVV10 is usually too narrow, so it needn't be nearer the real one than the gap without."], "caution": "Some of these results are doubtful; see the notes after them.", "values": {"sites": {"Y": {"Vzz_1e21_V_per_m2": -2.51, "asymmetry": 0.87}, "Ga": {"Vzz_1e21_V_per_m2": -2.02, "asymmetry": 0.84, "Vzz_axis": "towards a neighbouring Te", "isotope": "69Ga", "quadrupole_coupling_size_MHz": 8.37, "highest_NQR_line_MHz": 4.65}, "Te1": {"Vzz_1e21_V_per_m2": -34.8, "asymmetry": 0.75}, "Te2": {"Vzz_1e21_V_per_m2": 27.3, "asymmetry": 0.4}, "Te3": {"Vzz_1e21_V_per_m2": 38.3, "asymmetry": 0.11}}}, "structure": {"cell": {"a": 4.266, "b": 23.641, "c": 7.068}, "sites": [["Y", "4b", 0.25, 0.168, 0], ["Ga", "4b", 0.25, 0.3784, 0.0747], ["Te", "4b", 0.25, 0.0687, 0.7189], ["Te", "4b", 0.25, 0.2769, 0.2401], ["Te", "4b", 0.25, 0.3959, 0.7139]], "relaxed_in": "r²SCAN+rVV10", "starting_structure": "a guess, made by putting other elements into a known structure and scaling its cell"}, "ground_state": {"method": "r²SCAN+rVV10", "program": "dft", "energy_above_hull_meV_per_atom": 55, "magnetic_order": "none"}, "notes_on_the_results": {"notes": ["By Löwdin's projections, Ga's p orbital along the axis of Vzz holds 0.66 electrons, and the two across it 0.62 each on average. These counts move charge from anions to cations, so they compare only between sites with like neighbours, and to about 0.03 electron. In our tests an imbalance of under 0.2 electron followed the gradient poorly.", "Where the asymmetry is near 1, Vzz's sign and axis say little."]}, "run_times": {"this_property": ["r²SCAN+rVV10 single point with electric field gradients (10 atoms, 112 k-points): 46 s on 4 vCPUs (AMD EPYC).", "r²SCAN+rVV10 single point (10 atoms, 112 k-points): 55 s on 4 vCPUs (AMD EPYC).", "Together these used 6.7 vCPU-minutes."]}}